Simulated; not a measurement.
{"material": "amorphous Zr₀.₇Si₀.₃O₂ on monolayer WSe₂", "family": "amorphous insulators on monolayer channels", "design": {"channel": "WSe2", "host": "Zr", "guest": "Si", "share": 0.3, "nitrogen": 0}, "what": "one periodic stack of amorphous Zr₀.₇Si₀.₃O₂ and monolayer WSe₂, with two interfaces", "formula": "W12Zr28H8O84Se24Si12", "method": "A stack is periodic, with one perfect trigonal prismatic sheet of 12 formula units between the two faces of a film of the insulator. The film was melted and quenched alone by the learned potential PET-MAD, with every mass set to 25 u, and four hydrogens on each face, which extra anions balance (two H₂O in an oxide). Restraints kept it within 21 Å, the anions apart, and each hydrogen on an anion near its face. That potential, with D3's dispersion, laid the sheet on the film and set the stack's height. Then r²SCAN+rVV10 relaxed its atoms for up to about eight steps at Γ, and r²SCAN at one other k-point lined up the sheet and the film's middle by the potentials at their atoms. The insulator's edges are medians over 6 cells of the glass alone, which PET-MAD quenched and r²SCAN relaxed. They are from PBE0 with 1/ε∞ of exact exchange, in one snapshot of PET-MAD's zero-point and 300 K vibrations. The sheet is cut from the 2H crystal, as r²SCAN+rVV10 relaxes that. Its edges are the free sheet's in HSE06, each moved as spin–orbit coupling moves r²SCAN's. The code is our DFT code, but for the crystal, the spin–orbit shifts and the glass's ε∞, which are VASP's.", "check_against_measurements": {"summary": "This method failed its check, against 20 barriers for holes by photoemission on MoS₂ and WS₂ of one or more layers. A change of insulator was 1.31 eV off (root mean square), where 0.5 was allowed and predicting no change gives 1.28. The values were 1.0 eV off, and the worst, one each of TiO₂ and ZnO, 2.5 eV. Three changes of channel on silica were 0.95 eV off, against 0.57. Six conduction edges by internal photoemission were from 0.4 eV too low to 1.4 eV too high. These figures are from before hydrogen was tethered to the anions in the melt. The channel's gap, which the barrier for electrons subtracts, is unchecked, as are the density, the permittivity and the bonds.", "properties": {}}, "caveats": ["The barriers rest on the dipoles of the film's faces, which the potential and the assumed amount of hydrogen set, and the standard errors leave that out. The potential feels no long-range field, and nothing keeps a film unpolarised. So a stack's barriers are for the film's middle, between faces whose own can differ by 2 eV. An insulator that is grown on a sheet may meet it quite differently, and its screening of the sheet's gap isn't included.", "A stack has a gap if r²SCAN gives it over 0.3 eV at its one k-point. The others are averaged in, and the mean is unsound if they are the majority.", "By our own rule, a cell is partly crystallised if its cations' strongest Bragg peak is over half a perfect crystal's. Glassy ones have 0.15 to 0.4 of it, and some lie between.", "The hybrid's gaps of these glasses can miss those of real films by about 2 eV either way. Silica's is 9.9 eV against a measured 8.9 (Afanas'ev and Stesmans, 2000).", "The quick quench leaves defects in some films, such as molecules of water, or silicon with under four anions."], "this_stack": {"electron_barrier_ev": 1.141, "hole_barrier_ev": 3.322, "r2scan_gap_at_one_k_point_ev": 2.282}, "mean_of_all_stacks": {"electron_barrier_ev": 1.121, "hole_barrier_ev": 3.341, "percent_with_a_gap": 100.0}, "partly_crystallised": false, "strongest_bragg_peak_of_the_cations": 0.234, "closest_pair_across_without_hydrogen": {"atoms": "Se–O", "angstrom": 3.01}, "hydrogens_on_no_anion": 0, "oxygens_with_two_or_more_hydrogens": 1, "silicons_with_under_four_anions": 0, "quench_ps": 14.4, "structure_from_learned_potential": {"lattice_angstrom": [[11.424, 0.0, 0.0], [-5.712, 9.894, 0.0], [0.0, 0.0, 25.64]], "sites_fractional": [["W", 0.1646, 0.6593, 0.058], ["Se", 0.8318, 0.326, 0.9926], ["Se", 0.8308, 0.3253, 0.1225], ["W", 0.3318, 0.9932, 0.0577], ["Se", 0.9985, 0.6594, 0.9929], ["Se", 0.9976, 0.6587, 0.123], ["W", 0.1651, 0.1599, 0.0578], ["Se", 0.8342, 0.8267, 0.9934], ["Se", 0.8302, 0.8248, 0.121], ["W", 0.3307, 0.4923, 0.0578], ["Se", 0.9987, 0.1597, 0.9926], ["Se", 0.9974, 0.1588, 0.1226], ["W", 0.4975, 0.8257, 0.0572], ["Se", 0.1646, 0.4928, 0.9929], ["Se", 0.1644, 0.4925, 0.1229], ["W", 0.4983, 0.3261, 0.0574], ["Se", 0.1653, 0.9931, 0.9928], ["Se", 0.1654, 0.9935, 0.1227], ["W", 0.6646, 0.6587, 0.0569], ["Se", 0.3316, 0.3264, 0.9928], ["Se", 0.332, 0.3265, 0.1226], ["W", 0.832, 0.993, 0.0572], ["Se", 0.4973, 0.6585, 0.9927], ["Se", 0.4985, 0.6595, 0.122], ["W", 0.6645, 0.1592, 0.0573], ["Se", 0.3308, 0.826, 0.9927], ["Se", 0.3319, 0.8265, 0.1226], ["W", 0.8315, 0.4924, 0.0577], ["Se", 0.4981, 0.1595, 0.9924], ["Se", 0.4986, 0.1599, 0.1224], ["W", 0.9996, 0.8262, 0.058], ["Se", 0.6656, 0.493, 0.9923], ["Se", 0.6647, 0.493, 0.1224], ["W", 0.998, 0.3259, 0.0578], ["Se", 0.665, 0.992, 0.9923], ["Se", 0.6641, 0.9917, 0.1218], ["Zr", 0.6695, 0.6237, 0.8432], ["O", 0.6582, 0.3963, 0.7425], ["O", 0.1131, 0.9092, 0.8107], ["O", 0.5757, 0.8279, 0.707], ["O", 0.7143, 0.0066, 0.8388], ["Si", 0.5442, 0.0252, 0.3592], ["O", 0.3969, 0.2813, 0.765], ["O", 0.6522, 0.0003, 0.3281], ["O", 0.903, 0.0263, 0.3336], ["O", 0.603, 0.4275, 0.8581], ["Zr", 0.1954, 0.0233, 0.4473], ["Zr", 0.4153, 0.3546, 0.4898], ["O", 0.383, 0.2294, 0.5563], ["Si", 0.1648, 0.8825, 0.6556], ["O", 0.9353, 0.7403, 0.7409], ["Zr", 0.2244, 0.0746, 0.7673], ["O", 0.5505, 0.4984, 0.5537], ["O", 0.3993, 0.2595, 0.2989], ["Zr", 0.6002, 0.3723, 0.3064], ["Zr", 0.2406, 0.5518, 0.5395], ["O", 0.1634, 0.8915, 0.5013], ["O", 0.7002, 0.7587, 0.899], ["Zr", 0.9054, 0.387, 0.5059], ["O", 0.2357, 0.9993, 0.6101], ["O", 0.1863, 0.8394, 0.406], ["Si", 0.6049, 0.9163, 0.461], ["O", 0.3213, 0.2508, 0.6503], ["O", 0.0761, 0.6652, 0.795], ["O", 0.3913, 0.9242, 0.3408], ["O", 0.7628, 0.9808, 0.4515], ["O", 0.8196, 0.4424, 0.5708], ["Zr", 0.7522, 0.9048, 0.6723], ["O", 0.1437, 0.9674, 0.702], ["O", 0.8717, 0.6896, 0.8389], ["O", 0.7111, 0.7771, 0.3363], ["O", 0.7793, 0.7158, 0.4381], ["O", 0.5118, 0.4847, 0.4292], ["O", 0.5666, 0.7499, 0.259], ["Zr", 0.2031, 0.6785, 0.7412], ["Zr", 0.7645, 0.2078, 0.2922], ["O", 0.7448, 0.7289, 0.6569], ["O", 0.3924, 0.807, 0.7636], ["Zr", 0.5495, 0.2777, 0.8103], ["O", 0.495, 0.6329, 0.8304], ["O", 0.2506, 0.644, 0.4624], ["Zr", 0.484, 0.2934, 0.6947], ["Si", 0.2387, 0.8974, 0.3485], ["Zr", 0.7026, 0.1539, 0.6124], ["O", 0.6783, 0.1029, 0.697], ["O", 0.5678, 0.9445, 0.5194], ["Si", 0.2456, 0.1501, 0.3083], ["Zr", 0.8282, 0.8872, 0.4039], ["Zr", 0.7921, 0.2947, 0.728], ["O", 0.9427, 0.2686, 0.7548], ["O", 0.5923, 0.7867, 0.593], ["O", 0.2048, 0.2199, 0.4656], ["O", 0.1241, 0.1516, 0.5809], ["O", 0.0168, 0.9595, 0.4185], ["Si", 0.0082, 0.1868, 0.3463], ["O", 0.2416, 0.0442, 0.3537], ["Zr", 0.5477, 0.5974, 0.6182], ["Zr", 0.4791, 0.66, 0.7584], ["O", 0.1175, 0.1699, 0.7711], ["Si", 0.2606, 0.1515, 0.5993], ["O", 0.6146, 0.3737, 0.4912], ["Zr", 0.7702, 0.6012, 0.7088], ["Zr", 0.9943, 0.2142, 0.6012], ["O", 0.873, 0.8786, 0.2347], ["O", 0.3494, 0.531, 0.6037], ["O", 0.9977, 0.1908, 0.4093], ["O", 0.2694, 0.5416, 0.7473], ["Zr", 0.1199, 0.7092, 0.4739], ["O", 0.7179, 0.3364, 0.2604], ["O", 0.6876, 0.2241, 0.7969], ["O", 0.812, 0.0431, 0.6167], ["Si", 0.5018, 0.8526, 0.574], ["O", 0.4031, 0.1659, 0.4501], ["O", 0.2729, 0.8412, 0.6832], ["Zr", 0.6166, 0.3674, 0.578], ["Si", 0.1244, 0.2988, 0.4443], ["O", 0.7147, 0.4601, 0.367], ["O", 0.6605, 0.643, 0.7618], ["O", 0.348, 0.7468, 0.5622], ["O", 0.6005, 0.1836, 0.5498], ["O", 0.5206, 0.959, 0.6207], ["Si", 0.0077, 0.1785, 0.7346], ["Zr", 0.7662, 0.9321, 0.2749], ["O", 0.8541, 0.2223, 0.5515], ["O", 0.0708, 0.5817, 0.5401], ["O", 0.1504, 0.5695, 0.6724], ["O", 0.4418, 0.611, 0.3437], ["O", 0.6203, 0.4707, 0.6467], ["O", 0.086, 0.2557, 0.6785], ["O", 0.0715, 0.3613, 0.4904], ["O", 0.9236, 0.5643, 0.4588], ["Zr", 0.5771, 0.1759, 0.4747], ["Zr", 0.2428, 0.4548, 0.6714], ["Zr", 0.4774, 0.9546, 0.7055], ["O", 0.8772, 0.4975, 0.6923], ["Si", 0.9977, 0.7538, 0.7994], ["Si", 0.5733, 0.6542, 0.3101], ["O", 0.1458, 0.81, 0.3003], ["O", 0.596, 0.2438, 0.6429], ["O", 0.1542, 0.2155, 0.3248], ["O", 0.5513, 0.0068, 0.4241], ["Zr", 0.9875, 0.5288, 0.6259], ["O", 0.8937, 0.0243, 0.7205], ["O", 0.9496, 0.2758, 0.3202], ["O", 0.1025, 0.418, 0.5967], ["O", 0.3667, 0.1064, 0.8341], ["O", 0.2153, 0.4137, 0.4029], ["O", 0.8768, 0.3013, 0.6482], ["O", 0.1786, 0.0475, 0.2583], ["O", 0.0466, 0.735, 0.6345], ["O", 0.3447, 0.4851, 0.4967], ["O", 0.7662, 0.2835, 0.4524], ["O", 0.5984, 0.1822, 0.3444], ["O", 0.7763, 0.091, 0.239], ["Zr", 0.3907, 0.5767, 0.4204], ["O", 0.5973, 0.5402, 0.2853], ["O", 0.4313, 0.0988, 0.7257], ["Zr", 0.7285, 0.5277, 0.4363], ["O", 0.53, 0.7663, 0.4411], ["O", 0.446, 0.528, 0.6916], ["H", 0.1683, 0.0828, 0.2257], ["H", 0.9172, 0.8311, 0.2228], ["H", 0.1369, 0.8676, 0.2746], ["H", 0.4823, 0.75, 0.2578], ["H", 0.6491, 0.8039, 0.8935], ["H", 0.3393, 0.0242, 0.8531], ["H", 0.715, 0.0869, 0.8254], ["H", 0.8068, 0.0275, 0.8364]]}, "structure_after_r2scan": {"lattice_angstrom": [[11.424, 0.0, 0.0], [-5.712, 9.894, 0.0], [0.0, 0.0, 25.64]], "sites_fractional": [["W", 0.188, 0.6211, 0.0541], ["Se", 0.8544, 0.2877, 0.9893], ["Se", 0.8548, 0.2887, 0.1198], ["W", 0.3554, 0.9552, 0.0543], ["Se", 0.0215, 0.6205, 0.9886], ["Se", 0.0218, 0.6212, 0.1193], ["W", 0.188, 0.1216, 0.0541], ["Se", 0.8561, 0.7875, 0.9888], ["Se", 0.8557, 0.7853, 0.1179], ["W", 0.3542, 0.4543, 0.0543], ["Se", 0.0211, 0.1213, 0.989], ["Se", 0.0212, 0.1207, 0.1195], ["W", 0.5215, 0.7879, 0.0539], ["Se", 0.1875, 0.4541, 0.9891], ["Se", 0.1878, 0.4547, 0.1195], ["W", 0.5213, 0.2882, 0.0543], ["Se", 0.1891, 0.9555, 0.9888], ["Se", 0.1882, 0.9547, 0.1191], ["W", 0.6877, 0.6203, 0.0536], ["Se", 0.3547, 0.2883, 0.989], ["Se", 0.3544, 0.2878, 0.1195], ["W", 0.8551, 0.9539, 0.054], ["Se", 0.5201, 0.6202, 0.9889], ["Se", 0.5216, 0.6214, 0.1191], ["W", 0.6882, 0.1217, 0.0548], ["Se", 0.3546, 0.7883, 0.989], ["Se", 0.3552, 0.7881, 0.1192], ["W", 0.8548, 0.4548, 0.0543], ["Se", 0.5221, 0.1219, 0.9892], ["Se", 0.5215, 0.1218, 0.1198], ["W", 0.0229, 0.7873, 0.0537], ["Se", 0.6882, 0.454, 0.9888], ["Se", 0.688, 0.4548, 0.1194], ["W", 0.021, 0.2877, 0.0545], ["Se", 0.6887, 0.956, 0.9894], ["Se", 0.688, 0.9534, 0.1193], ["Zr", 0.671, 0.6482, 0.8447], ["O", 0.6533, 0.4166, 0.7454], ["O", 0.1119, 0.9244, 0.8121], ["O", 0.5606, 0.8321, 0.7031], ["O", 0.6535, 0.9787, 0.8141], ["Si", 0.5437, 0.0387, 0.3595], ["O", 0.395, 0.2965, 0.7671], ["O", 0.6549, 0.0157, 0.3302], ["O", 0.9018, 0.0341, 0.3316], ["O", 0.6029, 0.4513, 0.8602], ["Zr", 0.1887, 0.0305, 0.4493], ["Zr", 0.4088, 0.3632, 0.4928], ["O", 0.3807, 0.2461, 0.5611], ["Si", 0.1598, 0.8952, 0.6577], ["O", 0.9345, 0.7512, 0.7428], ["Zr", 0.222, 0.0891, 0.7687], ["O", 0.5488, 0.5143, 0.5554], ["O", 0.3961, 0.2636, 0.2992], ["Zr", 0.5967, 0.3818, 0.3076], ["Zr", 0.2363, 0.5629, 0.5416], ["O", 0.1495, 0.8977, 0.5035], ["O", 0.7118, 0.8021, 0.8932], ["Zr", 0.8996, 0.3953, 0.5075], ["O", 0.2316, 0.0128, 0.6123], ["O", 0.1914, 0.8521, 0.4103], ["Si", 0.5981, 0.9273, 0.4615], ["O", 0.3137, 0.2643, 0.6544], ["O", 0.0755, 0.6798, 0.7981], ["O", 0.3907, 0.9365, 0.3413], ["O", 0.7551, 0.9859, 0.4518], ["O", 0.8152, 0.453, 0.5726], ["Zr", 0.7476, 0.9211, 0.6774], ["O", 0.137, 0.9799, 0.7037], ["O", 0.8709, 0.7061, 0.8408], ["O", 0.7039, 0.7902, 0.3357], ["O", 0.77, 0.7251, 0.4359], ["O", 0.5037, 0.4913, 0.432], ["O", 0.5623, 0.7588, 0.2601], ["Zr", 0.1963, 0.6888, 0.7426], ["Zr", 0.7647, 0.2226, 0.2927], ["O", 0.7411, 0.7465, 0.6588], ["O", 0.3858, 0.8181, 0.7647], ["Zr", 0.5467, 0.299, 0.8139], ["O", 0.489, 0.6427, 0.8323], ["O", 0.2379, 0.6459, 0.4639], ["Zr", 0.4815, 0.3098, 0.697], ["Si", 0.2377, 0.9059, 0.3516], ["Zr", 0.6977, 0.1665, 0.6149], ["O", 0.674, 0.1109, 0.6988], ["O", 0.5618, 0.9647, 0.5192], ["Si", 0.2424, 0.1546, 0.3092], ["Zr", 0.8245, 0.8989, 0.4026], ["Zr", 0.7858, 0.308, 0.729], ["O", 0.9367, 0.2833, 0.7565], ["O", 0.5859, 0.7998, 0.5895], ["O", 0.1988, 0.2277, 0.4674], ["O", 0.1202, 0.1644, 0.5832], ["O", 0.0119, 0.965, 0.4184], ["Si", 0.0063, 0.1937, 0.3459], ["O", 0.2396, 0.0523, 0.3562], ["Zr", 0.5457, 0.6159, 0.6195], ["Zr", 0.4733, 0.6746, 0.7608], ["O", 0.1168, 0.1872, 0.7728], ["Si", 0.2563, 0.1655, 0.6029], ["O", 0.6073, 0.3813, 0.494], ["Zr", 0.7664, 0.6179, 0.7109], ["Zr", 0.9886, 0.2251, 0.6033], ["O", 0.8644, 0.8932, 0.2303], ["O", 0.3467, 0.5492, 0.6064], ["O", 0.9925, 0.1942, 0.4092], ["O", 0.2643, 0.553, 0.7487], ["Zr", 0.1113, 0.7167, 0.4764], ["O", 0.7189, 0.3525, 0.2622], ["O", 0.6791, 0.2388, 0.7969], ["O", 0.8083, 0.055, 0.6204], ["Si", 0.4954, 0.8673, 0.5738], ["O", 0.3967, 0.1714, 0.4551], ["O", 0.2671, 0.8527, 0.685], ["Zr", 0.6145, 0.3832, 0.5805], ["Si", 0.1163, 0.3037, 0.4455], ["O", 0.7075, 0.468, 0.3697], ["O", 0.6633, 0.6714, 0.7634], ["O", 0.3415, 0.7619, 0.5607], ["O", 0.5917, 0.1958, 0.5548], ["O", 0.5144, 0.9718, 0.6213], ["Si", 0.0034, 0.1931, 0.7377], ["Zr", 0.7594, 0.9431, 0.2735], ["O", 0.8463, 0.2317, 0.554], ["O", 0.065, 0.5905, 0.5425], ["O", 0.1455, 0.5801, 0.6738], ["O", 0.4374, 0.621, 0.347], ["O", 0.617, 0.4875, 0.6485], ["O", 0.0784, 0.2665, 0.6808], ["O", 0.0618, 0.3641, 0.4917], ["O", 0.9147, 0.5719, 0.4616], ["Zr", 0.569, 0.1796, 0.4795], ["Zr", 0.2405, 0.4654, 0.6736], ["Zr", 0.4716, 0.9655, 0.7073], ["O", 0.872, 0.5106, 0.694], ["Si", 0.9971, 0.7684, 0.8015], ["Si", 0.5658, 0.6639, 0.3112], ["O", 0.1362, 0.8082, 0.3075], ["O", 0.6025, 0.265, 0.6479], ["O", 0.1538, 0.2232, 0.3261], ["O", 0.5488, 0.0198, 0.4244], ["Zr", 0.9832, 0.541, 0.6281], ["O", 0.8874, 0.0375, 0.7264], ["O", 0.9501, 0.2852, 0.3204], ["O", 0.0989, 0.4278, 0.5983], ["O", 0.3651, 0.1224, 0.8346], ["O", 0.2079, 0.4205, 0.4048], ["O", 0.8732, 0.3137, 0.6501], ["O", 0.1727, 0.0476, 0.2611], ["O", 0.0416, 0.7473, 0.6366], ["O", 0.337, 0.4922, 0.4995], ["O", 0.7572, 0.2886, 0.4561], ["O", 0.5957, 0.1949, 0.3443], ["O", 0.7673, 0.1024, 0.2393], ["Zr", 0.382, 0.5846, 0.4227], ["O", 0.5881, 0.5474, 0.2878], ["O", 0.4232, 0.1114, 0.7246], ["Zr", 0.7192, 0.5369, 0.4384], ["O", 0.5154, 0.7747, 0.4454], ["O", 0.4431, 0.5401, 0.6939], ["H", 0.1384, 0.0688, 0.2304], ["H", 0.8729, 0.8426, 0.2014], ["H", 0.1237, 0.8557, 0.2787], ["H", 0.496, 0.722, 0.2325], ["H", 0.6401, 0.8234, 0.8926], ["H", 0.3372, 0.0452, 0.8569], ["H", 0.665, 0.0698, 0.8125], ["H", 0.7403, 0.9947, 0.8266]]}, "definitions": "The barrier for holes is the channel's valence edge less the insulator's, and that for electrons is the insulator's conduction edge less the channel's. By our own rule, the glass's valence edge passes over one filled level for every 20 anions, which in oxides usually puts it 0.2 to 0.7 eV under the highest, and with nitrogen can put it further. Its conduction edge passes over up to as many empty levels that are spread over fewer than ten atoms.", "run_times": ["r²SCAN and HSE06 on the channel in our DFT code, 2 runs (3 to 12 atoms): 24 to 45 s each on 16 vCPUs (AMD EPYC, Intel Xeon).", "melt, quench and vibrations of the glass with PET-MAD, 6 runs (102 atoms): 1,764 to 1,959 s each on 4 vCPUs (AMD EPYC).", "r²SCAN relaxation of the glass in our DFT code, 6 runs (102 atoms): 129 to 312 s each on 16 vCPUs (AMD EPYC, Intel Xeon).", "levels of the glass in our DFT code, once with HSE06 and twice with dielectric-dependent PBE0, 6 runs (102 atoms): 191 to 314 s each on 16 vCPUs (AMD EPYC, Intel Xeon).", "melt and quench of the film with PET-MAD, 16 runs (132 atoms): 923 to 4,598 s each on 4 vCPUs (AMD EPYC, Intel Xeon).", "relaxation of the sheet on the film with PET-MAD and D3, 16 runs (168 atoms): 529 to 908 s each on 4 vCPUs (AMD EPYC).", "r²SCAN+rVV10 relaxation of the stack in our DFT code, 16 runs (168 atoms): 75 to 250 s each on 16 vCPUs (AMD EPYC, Intel Xeon)."]}